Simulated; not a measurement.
{"formula": "Ag2IF", "space_group": "Cmce", "property": "electric field gradients and quadrupole couplings", "method": {"name": "r²SCAN+rVV10", "program": "dft", "known_error": "In our tests on 74 crystals, 83 quadrupole couplings of various elements lay typically 10% from the measured ones, and within 25% four times in five, though small ones can be far off."}, "notes": ["The gradients are for atoms at rest. Vzz is the tensor's principal value of largest size. A coupling is the size of eQVzz/h, for the isotope's tabulated quadrupole moment Q (Stone, IAEA, INDC(NDS)-0833, 2021). A site's number counts its element's sites in the structure's order.", "Spin–orbit coupling is left out, which can move the gradients at and beside I. In our tests it moved some heavy elements' by next to nothing, and Bi's in Bi₂Se₃ by over half.", "The remaining notes are on the crystal's structure and ground state.", "r²SCAN+rVV10 puts Cu's and Ag's filled d levels too high, so such a compound's gap is typically 1 to 2 eV too narrow, and can close.", "With spin–orbit coupling a gap in r²SCAN+rVV10 is usually too narrow, so it needn't be nearer the real one than the gap without."], "caution": "The crystal's structure or ground state is in some doubt; see the notes after the results.", "values": {"sites": {"Ag1": {"Vzz_1e21_V_per_m2": 8.48, "asymmetry": 0.3}, "Ag2": {"Vzz_1e21_V_per_m2": 5.33, "asymmetry": 0.49}, "I": {"Vzz_1e21_V_per_m2": 17.7, "asymmetry": 0.46, "Vzz_axis": "at 12° to its shortest bond (to Ag)", "isotope": "127I", "quadrupole_coupling_size_MHz": 295, "highest_NQR_line_MHz": 85.1}, "F": {"Vzz_1e21_V_per_m2": 3.86, "asymmetry": 0.26}}}, "structure": {"cell": {"a": 6.255, "b": 11.862, "c": 8.95}, "sites": [["Ag", "8e", 0.25, 0.1847, 0.25], ["Ag", "8f", 0, 0.1356, 0.6001], ["I", "8f", 0, 0.1472, 0.932], ["F", "8f", 0, 0.0576, 0.3511]], "relaxed_in": "r²SCAN+rVV10", "starting_structure": "a calculated one from the Alexandria database"}, "ground_state": {"method": "r²SCAN+rVV10", "program": "dft", "energy_above_hull_meV_per_atom": 29, "magnetic_order": "none"}, "notes_on_the_results": {"notes": ["By Löwdin's projections, I's p orbital along the axis of Vzz holds 1.73 electrons, and the two across it 1.81 each on average. These counts move charge from anions to cations, so they compare only between sites with like neighbours, and to about 0.03 electron. In our tests an imbalance of under 0.2 electron followed the gradient poorly.", "The remaining notes are on the crystal's structure and ground state.", "The crystal's relaxation moved far from the starting structure.", "The crystal's strongest bonds, judged by their lengths, formed layers before its relaxation, and now form a three-dimensional network.", "The crystal lies 29 meV per atom above another structure of this formula, one built by analogy with a form of K₂IF, in space group P2_1/m."]}, "run_times": {"this_property": ["r²SCAN+rVV10 single point with electric field gradients (16 atoms, 144 k-points): 18 s on 16 vCPUs (Intel Xeon).", "r²SCAN+rVV10 single point (16 atoms, 144 k-points): 25 s on 16 vCPUs (Intel Xeon).", "Together these used 11 vCPU-minutes."]}}